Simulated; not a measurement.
{"formula": "BaZrV2O8", "space_group": "P-3m1", "property": "Bader charges", "method": {"name": "r²SCAN, with Bader's analysis of the density", "program": "our DFT code", "known_error": "In our tests on over 100 crystals, our DFT code's and VASP's mean charges of an element differed by 0.01 e in the median, and by about 0.3 e at most, in perchlorates, where our DFT code's match a calculation with all the electrons."}, "notes": ["Sites are numbered by element in the order of the structure's list, and are given only where an element's atoms differ by 0.05 e or more.", "A Bader charge is not an oxidation state: in a salt it's usually smaller, and in an alloy it also counts how the atoms share the space.", "Our own script averages the atoms' charges, and gives any maximum of the density on a bond between two like atoms of a non-metal or metalloid to those atoms.", "The remaining notes are on the crystal's structure and ground state.", "In our tests on thirteen oxides of pentavalent V, the gap in r²SCAN was from 13% narrower than the measured one to 30% wider, and more often wider."], "values": {"mean_charges_e": {"Ba": 1.69, "Zr": 2.75, "V": 2.28, "O": -1.12}, "charges_of_unlike_sites_e": {"O1": -0.98, "O2": -1.17}, "mean_basin_volumes_Å3": {"Ba": 25.0, "Zr": 10.2, "V": 7.7, "O": 17.8}}, "structure": {"cell": {"a": 5.627, "c": 7.311}, "sites": [["Ba", "1a", 0, 0, 0], ["Zr", "1b", 0, 0, 0.5], ["V", "2d", "1/3", "2/3", 0.2462], ["O", "2d", "1/3", "2/3", 0.0217], ["O", "6i", 0.1648, 0.8352, 0.3196]], "relaxed_in": "r²SCAN", "starting_structure": "a calculated one, made by putting other elements into a structure from the Materials Project or the Crystallography Open Database and relaxing it with the learned potential PET-OMat"}, "ground_state": {"method": "r²SCAN", "program": "our DFT code", "energy_above_hull_meV_per_atom": 0, "magnetic_order": "none"}, "notes_on_the_results": {"notes": ["The basins leave out 4% of the cell, where the density is under 0.001 electrons per bohr³."]}, "run_times": {"this_property": ["Our DFT code, r²SCAN single point with Bader charges (12 atoms, 240 k-points): 14 s on 4 vCPUs (AMD EPYC)."]}}